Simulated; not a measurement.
{"formula": "Ni2As2O7", "space_group": "P1", "property": "magnetic ordering temperature, exchange couplings and magnons", "method": {"name": "r²SCAN+U (U = 2.4 eV on Ni) fit to collinear orders' energies, with a classical Monte Carlo", "program": "The DFT code and UppASD 6.0.2", "known_error": "On oxides and fluorides with a U it was mostly too low, and came within a quarter of the measured ordering temperature for 7 of 9 in our first test but only 1 of 11 in a second, where it gave 0.1 to 2 times the measured one, and it was far too high for a ferromagnetic iodide."}, "notes": ["These values belong to the calculated collinear order, which may well not be the real one, and another order would have others.", "The couplings are from the energies of collinear orders, with the relaxed crystal held. 22 runs were made, in cells of up to 66 atoms. The k-meshes have 16 to 30 points.", "The model leaves out anisotropy, which can hold a collinear order against a small gain.", "The Curie–Weiss temperature is much rougher than an ordering temperature, and can have the wrong sign where couplings compete.", "A coupling's neighbours are the number of such pairs that an atom of its first site has, on average.", "With the same couplings, quantum spins S would have mean-field and Curie–Weiss temperatures (S + 1)/S times as large as these classical ones.", "With a U the couplings and magnons may still be too strong. Classical spins order too low, which can hide that in the temperature.", "An element's sites are numbered as they come in the structure.", "The remaining notes are on the crystal's structure and ground state.", "In our tests on oxides of divalent Mn or Ni, the gap in r²SCAN with a U was mostly too narrow, by up to 1.8 eV.", "r²SCAN+U can choose the wrong magnetic order, or give one to a crystal that really has none."], "caution": "Some of these results are doubtful; see the notes after them.", "values": {"neel_temperature_K": null, "mean_field_temperature_K": null, "curie_weiss_temperature_K": -38, "model_keeps_the_order": false, "magnon_bandwidth_meV": null, "mean_spins_with_what_they_induce_μB": {"Ni1": 2.0, "Ni2": 2.0, "Ni3": 2.0, "Ni4": 2.0, "Ni5": 2.0, "Ni6": 2.0}, "chief_couplings": [{"pair": "Ni3–Ni6", "distance_Å": 3.13, "neighbours": 1, "spins": "opposed", "J_meV": -0.83}, {"pair": "Ni3–Ni6", "distance_Å": 3.29, "neighbours": 1, "spins": "opposed", "J_meV": -4.5}, {"pair": "Ni3–Ni4", "distance_Å": 3.23, "neighbours": 1, "spins": "opposed", "J_meV": -2.33}, {"pair": "Ni1–Ni2", "distance_Å": 3.28, "neighbours": 1, "spins": "opposed", "J_meV": -3.38}, {"pair": "Ni1–Ni4", "distance_Å": 3.34, "neighbours": 1, "spins": "opposed", "J_meV": -3.58}, {"pair": "Ni5–Ni6", "distance_Å": 3.37, "neighbours": 1, "spins": "opposed", "J_meV": -5.5}, {"pair": "Ni2–Ni5", "distance_Å": 3.38, "neighbours": 1, "spins": "opposed", "J_meV": -5.02}, {"pair": "Ni2–Ni4", "distance_Å": 4.41, "neighbours": 1, "spins": "opposed", "J_meV": -1.23}, {"pair": "Ni1–Ni3", "distance_Å": 4.53, "neighbours": 1, "spins": "opposed", "J_meV": -1.4}, {"pair": "Ni2–Ni6", "distance_Å": 4.84, "neighbours": 1, "spins": "opposed", "J_meV": -0.98}, {"pair": "Ni4–Ni6", "distance_Å": 5.0, "neighbours": 1, "spins": "opposed", "J_meV": 1.73}, {"pair": "Ni4–Ni6", "distance_Å": 5.04, "neighbours": 1, "spins": "parallel", "J_meV": -2.24}]}, "structure": {"cell": {"a": 5.294, "b": 7.582, "c": 10.19, "alpha": 72.62, "beta": 75.91, "gamma": 84.98}, "sites": [["Ni", "1a", 0, 0, 0], ["Ni", "1a", 0.1284, 0.6005, 0.2111], ["Ni", "1a", 0.279, 0.7129, 0.6582], ["Ni", "1a", 0.4384, 0.3354, 0.8722], ["Ni", "1a", 0.6323, 0.3612, 0.3342], ["Ni", "1a", 0.7847, 0.9499, 0.5443], ["As", "1a", 0.1902, 0.1659, 0.2259], ["As", "1a", 0.2452, 0.1407, 0.6584], ["As", "1a", 0.548, 0.7819, 0.9005], ["As", "1a", 0.5685, 0.7994, 0.3106], ["As", "1a", 0.8567, 0.5075, 0.5628], ["As", "1a", 0.8785, 0.4155, 0.9872], ["O", "1a", 0.0022, 0.6994, 0.5557], ["O", "1a", 0.0336, 0.3303, 0.6489], ["O", "1a", 0.0837, 0.9769, 0.6336], ["O", "1a", 0.1285, 0.513, 0.8534], ["O", "1a", 0.1627, 0.2074, 0.0559], ["O", "1a", 0.2702, 0.7853, 0.0219], ["O", "1a", 0.2879, 0.122, 0.821], ["O", "1a", 0.3479, 0.3384, 0.2384], ["O", "1a", 0.3862, 0.975, 0.2235], ["O", "1a", 0.4152, 0.6116, 0.3169], ["O", "1a", 0.5206, 0.8333, 0.7307], ["O", "1a", 0.5251, 0.188, 0.5349], ["O", "1a", 0.5418, 0.8256, 0.471], ["O", "1a", 0.5541, 0.4804, 0.6655], ["O", "1a", 0.6, 0.5413, 0.9341], ["O", "1a", 0.7487, 0.2241, 0.9739], ["O", "1a", 0.8064, 0.8709, 0.9142], ["O", "1a", 0.8681, 0.4713, 0.1384], ["O", "1a", 0.8698, 0.8316, 0.2074], ["O", "1a", 0.8774, 0.4878, 0.4006], ["O", "1a", 0.9045, 0.121, 0.342]], "relaxed_in": "r²SCAN+U (U = 2.4 eV on Ni)", "starting_structure": "a measured one from the Crystallography Open Database"}, "ground_state": {"method": "r²SCAN+U", "program": "dft", "energy_above_hull_meV_per_atom": 25, "magnetic_order": "antiferromagnetic"}, "notes_on_the_results": {"notes": ["They are fitted to E = −Σ J e·e over pairs of unit vectors, so a positive J favours parallel spins. There are 16 couplings, out to 5.0 Å, which take in those of longer bonds. Of the couplings, 4 are too small to tell from none, and taken as none. The fit misses the energies by 0.21 meV per spin, where those energies span 9.2 meV per spin. So large a misfit could hide weak couplings that matter, so the results are rough.", "All of one atom's couplings add up to: Ni1 +8.36, Ni2 +10.6, Ni3 +9.06, Ni4 +3.16, Ni5 +10.5, Ni6 +7.85 meV. In such a sum each counts as positive where it favours this order. In the model, parallel spins lie 9.0 meV per spin above this order, with the structure held.", "Cooled in UppASD, the model ends in a spiral or canted state, 0.77 meV per spin below this order. That gain is 15.6% of the cooled state's energy. In that state the Ni4–Ni6 pairs at 5.00 Å that are opposed in this order have a mean cosine of +0.88, and the Ni4–Ni6 pairs at 5.04 Å that are parallel in this order have a mean cosine of −0.99.", "In a classical Monte Carlo (UppASD) the cooled state orders at 14 K, against 39 K in mean field. Since that state isn't the collinear order that was calculated, neither of its temperatures is given as a value."]}, "run_times": {"this_property": ["r²SCAN+U single point, 22 runs (spin-polarised): from 31 s (33 atoms, 30 k-points) to 83 s (66 atoms, 18 k-points) on 16 vCPUs (AMD EPYC), summing to 18 min.", "UppASD, classical Heisenberg Monte Carlo temperature scan with the model's ground state (12 spins and 24 couplings per cell, supercells of some thousands of spins): 63 s on 16 vCPUs (AMD EPYC).", "Together these used 5.0 vCPU-hours."]}}